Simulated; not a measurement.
{"film": "amorphous In–Ga oxide (In:Ga = 1:5)", "defect": "an oxygen vacancy", "method": "Plane-wave PAW DFT in VASP 6.6.1, with the potentials In_d, Ga_d_GW, Zn, O and H, at 450 eV, in a periodic amorphous cell of about 72 metal atoms, made self-consistent at the one k-point (¼, ¼, ¼). Each run begins with a rough one in PBEsol, which in a charged cell gives a BRMIX warning, as it starts from neutral atoms. Every run is a single point at a structure that r²SCAN relaxed in our DFT code, in a cell that a learned potential had quenched. A defect's structure is a minimum from a search about one site. It needn't be the lowest there, nor its charge the stable one. The cell has one defect for about 100 O, and a uniform background cancels any charge. Its O are matched to the perfect film's by the least movement, which also names any vacant site, and a distance from the defect is from the nearest of that site and its H. r²SCAN and LAK are meta-GGAs, and HSE06 is a screened hybrid. A quadrupole coupling, as NMR sees it, is C_Q = eQV_zz/h, where V_zz is the largest principal value in size of the electric field gradient at the nucleus, with the atoms at rest and no spin. η is that tensor's asymmetry, from 0 to 1, and near 1 the sign of C_Q means little. Q is 2.85783 for ²H, −25.58 for ¹⁷O, 772 for ¹¹⁵In, 107 for ⁷¹Ga and 122 for ⁶⁷Zn, in mb (Pyykkö, Mol. Phys. 116, 1328, 2018), the last good to 8%. The cores are frozen, so their polarisation is left out. The atoms described are any H, any hydroxyl's O, the nearest metal to any H on metal and, where electrons are trapped, the nearby metal or pair of metals whose spheres gain most s electrons in r²SCAN. Beside an H, those must also match the metals that hold the electrons in our DFT code. If that leaves no O or no metal, the most changed one is added, which is that within 4 Å whose 1s level the defect moves most, up or down. In, Ga and Zn count as bonded to O within 2.65, 2.35 and 2.5 Å, and to H within 2.45, 2.2 and 2.25, and H to O within 1.3.", "film's_making": "The film is modelled by 8 cubic, periodic and stoichiometric cells of 180 atoms, with no surface and no hydrogen of their own. A learned potential cooled each from a melt, at 10 K/ps from 1,900 to 700 K, at no pressure. r²SCAN relaxed the cells to zero pressure, though a cube keeps a shear stress of about 1 GPa, and aged them: it put a vacancy (neutral, and +2) or a proton at each O, or a hydride beside each metal atom, relaxed, undid that and relaxed again, and kept any form that was over 0.04 eV lower with no O–O or metal–metal bond. A wider search can still find lower ones. A sputtered or ALD film isn't made so, and its structure may differ.", "known_errors": "Against PySCF's r²SCAN with all electrons in 11 small molecules, the gradients at In, Ga and Zn were on average 10 to 12% too small with the usual potentials, and 2 to 4% with semicore ones, which free the next s and p shells. With either they were about 4% too small at O, and 3% too large at H. In four cells of amorphous InGaZnO₄, semicore potentials raised In's by 10%, Ga's by 9% and Zn's by 4%. No value here is corrected for that. In five defects' cells with the usual potentials, a cutoff of 600 eV or four k-points moved an element's in r²SCAN by under 1% on average. No larger cell was tried, and no second code has repeated a film.", "lab_check": "Against seven measured couplings of Zn, Ga and O in crystalline oxides and hydroxides, r²SCAN's median miss was 20%, which misses our bar of 15%, LAK's 20% and HSE06's 18%. r²SCAN's were 20 to 26% too small at three Ga, 43% at the one Zn, and up to 17% too large at three O. With semicore potentials, which we tried afterwards, its median miss was 18%. We found none at In or H, or in a film.", "series": "Quadrupole couplings: oxygen vacancies in amorphous In–Ga oxide (In:Ga = 1:5)", "cell": {"name": "cell 7, site 80", "atoms_with_no_defect": "In12 Ga60 O108", "side_Å": 12.94, "film's_density_g/cm³": 5.5}, "charge": "0", "metals_about_the_vacant_site_in_the_perfect_film": "Ga3", "atoms_within_4_Å_of_the_defect_or_described_below,_by_their_numbers_in_this_cell,_xyz_in_Å": "the vacant site: 0.00 0.00 0.00; Ga 69: -1.67 -0.30 -0.08; O 155: -1.06 0.72 -1.64; Ga 23: 0.06 1.99 -0.85; Ga 17: -0.43 -1.32 1.73; O 136: -0.63 2.53 0.76; O 119: 1.76 1.68 -1.37; O 78: 1.83 2.11 1.13; O 150: -2.77 0.99 0.78; O 171: 1.19 -2.19 1.80; O 135: -0.02 -0.13 3.10; O 105: 0.10 -1.46 -2.80; O 131: -2.71 -1.67 -0.79; O 124: 2.41 -2.16 -0.70; Ga 24: 1.86 -1.64 -2.37; Ga 45: 0.44 2.45 2.41; Ga 21: -0.64 0.16 -3.45; Ga 41: -2.49 2.89 0.64; O 132: 3.60 -0.28 1.43", "about_this_form": ["The film doesn't go back once this defect is undone, so its changes include a lasting rearrangement."], "nuclei": [{"nucleus": "¹⁷O of atom 124", "is": "the most changed O within 4 Å", "neighbours_(and_how_many_O_each_metal_has)": "Ga at 1.83 Å (4 O), Ga at 1.86 Å (4 O), In at 2.27 Å (5 O)", "from_the_defect_Å": 3.31, "in_the_perfect_film": "Ga at 1.80 Å (4 O), Ga at 1.83 Å (4 O), Ga at 2.00 Å (5 O)", "moved_from_there_Å": 0.73, "in_the_perfect_film_in_r²SCAN": {"C_Q_MHz": 5.32, "η": 0.22}, "C_Q_MHz": {"r²SCAN": 5.46, "LAK": 5.16, "HSE06": 5.62}, "η": {"r²SCAN": 0.15, "LAK": 0.17, "HSE06": 0.14}}, {"nucleus": "⁷¹Ga of atom 17", "is": "a metal with a share of the trapped electrons", "neighbours": "O at 1.84, 1.86 and 1.92 Å; nearest metal Ga at 2.42 Å", "from_the_defect_Å": 2.21, "in_the_perfect_film": "O at 1.86, 1.89, 1.98, 1.99 and 2.00 Å; nearest metal Ga at 3.17 Å", "moved_from_there_Å": 1.94, "s_electrons_gained_in_r²SCAN": 0.16, "in_the_perfect_film_in_r²SCAN": {"C_Q_MHz": -15.4, "η": 0.92}, "C_Q_MHz": {"r²SCAN": -26.7, "LAK": -27.8, "HSE06": -27.8}, "η": {"r²SCAN": 0.43, "LAK": 0.41, "HSE06": 0.42}}, {"nucleus": "⁷¹Ga of atom 69", "is": "a metal with a share of the trapped electrons", "neighbours": "O at 1.86, 1.91 and 1.96 Å; nearest metal Ga at 2.42 Å", "from_the_defect_Å": 1.7, "in_the_perfect_film": "O at 1.81, 1.85, 1.87 and 1.94 Å; nearest metal Ga at 2.70 Å", "moved_from_there_Å": 0.43, "s_electrons_gained_in_r²SCAN": 0.1, "in_the_perfect_film_in_r²SCAN": {"C_Q_MHz": 16.8, "η": 0.71}, "C_Q_MHz": {"r²SCAN": -17.9, "LAK": -19.2, "HSE06": -18.9}, "η": {"r²SCAN": 0.99, "LAK": 0.92, "HSE06": 0.96}}], "other_atoms_within_4_Å": {"columns": "the atom (and its neighbours), its distance from the defect in Å, C_Q in MHz in the perfect film in r²SCAN, the same here in r²SCAN, LAK and HSE06, and η here in r²SCAN", "rows": ["O 155 (Ga3, was Ga4) 2.08 -2.52 5.37 5.07 5.54 0.54", "Ga 23 (4 O, was 5 O) 2.17 20.5 -18.3 -18.5 -19.0 0.58", "O 136 (Ga3) 2.71 4.85 5.45 5.16 5.62 0.42", "O 119 (Ga3) 2.79 5.20 4.65 4.30 4.85 0.60", "O 78 (Ga3) 3.01 4.03 4.65 4.31 4.84 0.40", "O 150 (Ga3) 3.05 4.46 4.97 4.59 5.18 0.55", "O 171 (InGa2) 3.07 4.58 4.45 4.15 4.59 0.21", "O 135 (InGa2) 3.10 -4.13 3.51 3.31 3.65 0.64", "O 105 (Ga3) 3.16 5.05 5.46 5.15 5.60 0.36", "O 131 (InGa2) 3.28 5.08 4.77 4.38 5.05 0.52", "Ga 24 (4 O) 3.43 -19.1 -13.7 -13.6 -14.1 0.90", "Ga 45 (5 O) 3.46 13.8 13.3 13.5 13.7 0.58", "Ga 21 (5 O) 3.52 -15.6 12.5 12.4 12.8 0.75", "Ga 41 (5 O) 3.87 19.1 20.4 20.4 21.0 0.10", "O 132 (Ga3) 3.88 3.28 5.71 5.29 5.91 0.43"]}, "run_times": ["r²SCAN ground state, with core levels and field gradients, in VASP, 2 runs (179 to 180 atoms): 568 to 700 s each on 16 vCPUs (AMD EPYC, Intel Xeon).", "LAK ground state, with core levels and field gradients, in VASP (179 atoms): 722 s on 16 vCPUs (Intel Xeon).", "HSE06 ground state, with core levels and field gradients, in VASP (179 atoms): 4,634 s on 16 vCPUs (AMD EPYC)."]}